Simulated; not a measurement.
{"material": "amorphous SiO₂/largely crystalline HfO₂ with an oxide layer of 75% Mo and 25% Pb", "family": "dipole layers between amorphous silica and largely crystalline hafnia", "design": {"dopant": "Mo", "codopant": "Pb", "share": 25}, "added_cations_1e14_per_cm2": {"Mo": 5.44, "Pb": 1.81}, "method": "Learned potentials made this structure. NEP89 quenched the two films, and PET-MAD relaxed them, and then, with every mass set to 25 u, melted the middle of the stack at 5000 K, held it at 3200 K for 4.5 ps, cooled it to 1400 K in 9 ps and then to 100 K, and relaxed it. r²SCAN at 500 eV (PAW, Γ point, dipole correction) then relaxed it for up to 12 steps, towards 0.12 eV/Å. Atoms tagged 0 stayed where the potentials put them, and those tagged 2 moved as one body. The undoped stacks' and crystalline oxides' values were calculated beforehand in the DFT code, with the same PAW files. A threshold shift is the vacuum step of a blank, which is the same stack with a layer of HfO₂, less this stack's.", "check_against_measurements": "This method missed its check: for six elements, differences between mean shifts were 0.32 V off, where 0.25 was allowed and predicting no change gives 0.44. That supports a large change's direction, and not its size. The other quantities are unchecked. No measured shift was compared for Mo. No measured shift was compared for Pb.", "limits": "There is no silicon channel, gate metal or fixed charge, and the layer was put at the interface by hand. The potentials have no explicit long-range electrostatics. PET-MAD's energies favour large dipoles more than r²SCAN's do, so it probably exaggerates differences between layers. The slab's free faces can set its gap. The melt's height is fixed by an assumed volume for each oxide, which the added thickness mostly repeats.", "note": "This is one small glass. Its step scatters from glass to glass by 0.6 to 1.2 V, depending on the layer, so only the mean of many is a prediction. A state's shares are as the DFT code divides it among the atoms, and another division would give other shares.", "zero_of_the_shifts": "The blank only adds HfO₂ to HfO₂, which should shift nothing, yet its vacuum step lies 0.26 ± 0.05 V from that of the stack with no layer, for an unknown cause. So the zero of these shifts is unsure by about that much, and those from the blank were mostly more negative than the measured ones.", "threshold_shift_of_all_cells_V": {"mean": -0.467, "standard_error": 0.072, "cells": 124, "mean_from_the_stack_with_no_layer": -0.209}, "r2SCAN": {"vacuum_step_hafnia_less_silica_eV": -1.419, "slab_gap_eV": 1.958, "highest_filled_state_shares": {"O": 0.92, "Si": 0.08, "Hf": 0.0, "Mo": 0.0, "Pb": 0.0}, "lowest_empty_state_shares": {"O": 0.37, "Si": 0.0, "Hf": 0.04, "Mo": 0.59, "Pb": 0.0}, "threshold_shift_V": 0.535, "largest_force_left_eV_per_angstrom": 0.456, "dopants": {"Mo": {"effective_coordination_number": 3.91, "oxygen_bond_angstrom": 1.78, "share_of_its_oxygens_on_Si": 0.16, "share_of_its_oxygens_on_Hf": 0.48}, "Pb": {"effective_coordination_number": 2.46, "oxygen_bond_angstrom": 2.222, "share_of_its_oxygens_on_Si": 0.0, "share_of_its_oxygens_on_Hf": 1.0}}, "Si_O_Si_bridges": 45, "oxygens_on_one_Si": 5, "O_O_bonds": 0}, "structure_from_the_learned_potentials": {"cell_angstrom": [10.5, 10.5, 31.0], "elements": "O Si O O O O Si O O O Si O O Si O O Si Si Si O O Si O O O Si Si O Si O O O Si O O Si Si O O Si O Si O Si O O O O Si Si O O Si O O Si O O Si O O O O O O O Si O O O Si O O O Hf O O O O O Hf O O Hf O O Hf O O O Hf O O O Hf O O O Hf O Hf O O O O O O O O O O O Hf O O Hf Hf Hf O O Hf O O Hf Hf Hf Hf Hf Hf Hf O O O Hf Hf Hf O O O O O O Hf O O Mo Mo Mo O Mo O O O O O O Pb O O O Mo O O Pb O O O O Mo O O O", "tags": "0100100010110011011101001011001101001001100010000001001000010111011011111122122211121122122121122121112221121222221121222221212221111111211112121111111111111111111111111111", "positions_angstrom": [[7.891, 5.193, 6.572], [8.345, 1.857, 11.592], [6.822, 0.282, 8.301], [1.609, 0.13, 8.252], [1.906, 1.326, 10.482], [0.536, 1.276, 6.13], [8.693, 3.921, 7.236], [8.406, 7.182, 8.273], [3.138, 8.917, 12.09], [0.491, 7.145, 8.165], [9.764, 3.531, 9.979], [7.732, 1.614, 10.127], [2.058, 3.404, 5.622], [9.74, 7.282, 9.212], [0.425, 4.551, 10.381], [7.169, 9.104, 10.145], [4.563, 2.6, 8.51], [3.124, 7.344, 11.657], [1.879, 4.81, 11.023], [6.789, 7.008, 11.459], [5.439, 8.671, 8.005], [9.183, 9.932, 13.149], [3.94, 5.146, 5.483], [1.858, 6.798, 5.892], [2.786, 4.933, 9.706], [4.308, 0.776, 6.182], [5.65, 5.9, 11.538], [8.373, 0.044, 14.457], [6.03, 9.64, 9.155], [7.02, 7.79, 6.099], [5.706, 9.415, 12.319], [3.836, 0.996, 12.113], [7.302, 1.797, 8.568], [9.852, 7.584, 10.682], [4.41, 7.724, 5.737], [0.564, 7.515, 6.569], [6.958, 8.58, 11.66], [9.622, 7.086, 5.941], [4.414, 2.258, 5.433], [3.101, 2.13, 11.206], [9.343, 0.666, 12.091], [1.221, 1.483, 9.054], [6.127, 2.892, 8.608], [3.434, 6.524, 6.219], [6.25, 4.849, 12.656], [3.928, 3.719, 7.556], [5.436, 10.142, 5.824], [4.317, 1.161, 7.773], [8.194, 6.815, 6.692], [3.628, 3.622, 5.967], [8.135, 2.38, 7.284], [9.723, 8.067, 17.918], [0.884, 2.815, 6.551], [3.536, 6.479, 7.829], [10.203, 2.023, 9.463], [1.424, 10.497, 6.63], [8.848, 4.271, 8.796], [2.868, 0.084, 5.894], [5.616, 8.594, 6.388], [9.042, 3.304, 11.413], [0.703, 9.109, 6.311], [4.353, 6.503, 12.329], [2.462, 3.502, 11.86], [4.745, 10.093, 10.074], [10.112, 3.799, 6.462], [4.087, 2.595, 10.03], [3.839, 6.073, 9.328], [1.507, 2.741, 8.067], [5.255, 5.525, 9.992], [8.22, 8.803, 12.579], [4.328, 9.995, 11.66], [3.508, 7.462, 10.087], [7.944, 6.605, 19.528], [3.033, 6.215, 21.888], [10.11, 0.709, 24.038], [8.362, 10.093, 23.751], [1.453, 4.065, 19.902], [6.61, 9.771, 25.562], [8.361, 7.369, 23.559], [8.358, 2.12, 23.551], [2.911, 7.414, 17.836], [1.358, 6.655, 14.115], [1.201, 1.248, 20.065], [4.859, 8.623, 25.14], [0.936, 9.31, 20.615], [8.242, 3.875, 19.838], [1.359, 8.625, 25.143], [1.358, 4.846, 23.753], [9.935, 5.266, 17.519], [4.859, 10.094, 23.748], [8.359, 3.37, 25.137], [4.625, 2.506, 17.009], [8.36, 4.844, 23.751], [10.133, 6.739, 21.758], [6.582, 5.016, 20.015], [3.11, 2.078, 25.507], [3.114, 7.329, 25.516], [1.89, 6.27, 11.746], [6.609, 5.958, 24.042], [3.346, 8.801, 21.254], [8.355, 6.274, 17.469], [0.321, 9.799, 15.872], [4.857, 4.846, 23.752], [6.606, 7.33, 25.51], [6.608, 2.078, 25.505], [3.305, 5.444, 17.857], [1.442, 7.672, 16.528], [4.856, 7.37, 23.556], [4.896, 6.363, 19.974], [4.857, 2.12, 23.551], [10.106, 2.077, 25.51], [1.359, 10.095, 23.75], [3.109, 0.709, 24.036], [1.356, 7.372, 23.561], [2.037, 6.859, 19.572], [8.181, 2.622, 21.487], [8.361, 8.622, 25.142], [1.419, 2.714, 21.472], [3.108, 9.771, 25.563], [1.356, 2.122, 23.553], [4.858, 3.37, 25.137], [10.111, 9.769, 25.566], [10.107, 7.327, 25.519], [1.452, 7.525, 21.4], [10.109, 5.96, 24.045], [2.812, 10.418, 20.201], [1.358, 3.373, 25.139], [6.611, 0.707, 24.035], [3.108, 5.961, 24.044], [8.201, 7.485, 21.333], [6.579, 8.692, 21.382], [3.315, 3.574, 21.566], [6.606, 1.144, 21.92], [4.893, 2.188, 21.422], [4.977, 7.649, 21.49], [4.872, 4.346, 17.266], [6.608, 4.519, 25.565], [6.382, 3.617, 21.53], [6.698, 6.154, 21.875], [3.062, 1.009, 21.92], [10.068, 3.292, 21.767], [10.108, 4.518, 25.567], [3.206, 5.033, 20.097], [3.107, 4.519, 25.567], [8.932, 9.178, 20.359], [0.398, 9.302, 17.537], [0.441, 7.859, 14.836], [5.517, 8.734, 17.008], [6.681, 5.055, 17.857], [6.338, 5.654, 14.397], [5.303, 0.834, 14.396], [4.659, 8.625, 18.574], [10.186, 0.223, 18.326], [9.452, 7.204, 15.364], [4.924, 5.119, 15.35], [7.013, 7.843, 16.973], [6.146, 1.57, 18.232], [4.464, 0.986, 19.764], [7.701, 5.347, 15.439], [8.643, 1.324, 19.95], [9.921, 0.115, 20.335], [5.976, 10.378, 16.624], [0.065, 9.144, 13.485], [10.17, 3.409, 18.527], [7.213, 1.996, 12.754], [6.272, 7.334, 14.274], [4.873, 3.85, 19.416], [10.043, 0.705, 21.994], [6.921, 1.27, 14.447], [4.192, 7.955, 16.122], [7.157, 2.451, 15.666], [2.136, 9.421, 18.285]]}, "structure_after_r2SCAN": {"cell_angstrom": [10.5, 10.5, 31.0], "elements": "O Si O O O O Si O O O Si O O Si O O Si Si Si O O Si O O O Si Si O Si O O O Si O O Si Si O O Si O Si O Si O O O O Si Si O O Si O O Si O O Si O O O O O O O Si O O O Si O O O Hf O O O O O Hf O O Hf O O Hf O O O Hf O O O Hf O O O Hf O Hf O O O O O O O O O O O Hf O O Hf Hf Hf O O Hf O O Hf Hf Hf Hf Hf Hf Hf O O O Hf Hf Hf O O O O O O Hf O O Mo Mo Mo O Mo O O O O O O Pb O O O Mo O O Pb O O O O Mo O O O", "tags": "0100100010110011011101001011001101001001100010000001001000010111011011111122122211121122122121122121112221121222221121222221212221111111211112121111111111111111111111111111", "positions_angstrom": [[7.891, 5.193, 6.572], [8.166, 1.945, 11.613], [6.822, 0.282, 8.301], [1.609, 0.13, 8.252], [1.919, 1.348, 10.473], [0.536, 1.276, 6.13], [8.693, 3.921, 7.236], [8.406, 7.182, 8.273], [3.095, 8.998, 12.086], [0.491, 7.145, 8.165], [9.72, 3.541, 10.024], [7.751, 1.586, 10.105], [2.058, 3.404, 5.622], [9.74, 7.282, 9.212], [0.391, 4.514, 10.51], [7.144, 9.103, 10.183], [4.563, 2.6, 8.51], [3.051, 7.403, 11.733], [1.856, 4.832, 11.101], [6.804, 7.069, 11.623], [5.439, 8.671, 8.005], [8.977, 10.213, 13.373], [3.94, 5.146, 5.483], [1.858, 6.798, 5.892], [2.711, 4.987, 9.745], [4.308, 0.776, 6.182], [5.615, 5.999, 11.707], [7.987, 0.281, 14.538], [6.03, 9.64, 9.155], [7.02, 7.79, 6.099], [5.696, 9.488, 12.359], [3.847, 1.028, 12.086], [7.302, 1.797, 8.568], [9.845, 7.556, 10.688], [4.41, 7.724, 5.737], [0.564, 7.515, 6.569], [6.982, 8.653, 11.74], [9.622, 7.086, 5.941], [4.414, 2.258, 5.433], [3.102, 2.161, 11.204], [9.21, 0.903, 12.282], [1.221, 1.483, 9.054], [6.127, 2.892, 8.608], [3.434, 6.524, 6.219], [6.136, 4.912, 12.819], [3.928, 3.719, 7.556], [5.436, 10.142, 5.824], [4.317, 1.161, 7.773], [8.194, 6.815, 6.692], [3.628, 3.622, 5.967], [8.135, 2.38, 7.284], [10.044, 8.992, 18.391], [0.884, 2.815, 6.551], [3.536, 6.479, 7.829], [10.21, 2.046, 9.499], [1.424, 10.497, 6.63], [8.848, 4.271, 8.796], [2.868, 0.084, 5.894], [5.616, 8.594, 6.388], [8.84, 3.395, 11.384], [0.703, 9.109, 6.311], [4.32, 6.672, 12.426], [2.487, 3.518, 11.891], [4.74, 10.086, 10.069], [10.112, 3.799, 6.462], [4.078, 2.633, 10.021], [3.782, 6.125, 9.378], [1.507, 2.741, 8.067], [5.186, 5.641, 10.136], [8.25, 8.991, 12.648], [4.316, 10.02, 11.656], [3.357, 7.487, 10.134], [8.296, 7.536, 20.19], [3.406, 7.148, 22.453], [10.472, 1.687, 24.605], [8.725, 11.071, 24.318], [1.857, 4.93, 20.432], [6.973, 10.749, 26.129], [8.723, 8.347, 24.126], [8.72, 3.098, 24.118], [3.288, 8.088, 18.253], [1.716, 7.662, 14.352], [1.546, 2.161, 20.615], [5.222, 9.601, 25.707], [1.298, 10.209, 21.164], [8.64, 4.785, 20.445], [1.721, 9.603, 25.71], [1.721, 5.824, 24.32], [10.168, 6.178, 18.101], [5.221, 11.072, 24.315], [8.721, 4.348, 25.704], [5.801, 3.08, 17.883], [8.722, 5.822, 24.318], [10.5, 7.692, 22.329], [6.971, 5.9, 20.672], [3.473, 3.056, 26.074], [3.476, 8.307, 26.083], [1.879, 6.254, 11.907], [6.972, 6.936, 24.609], [3.709, 9.692, 21.762], [8.694, 7.293, 18.221], [0.748, 10.544, 16.276], [5.219, 5.824, 24.319], [6.968, 8.308, 26.077], [6.971, 3.056, 26.072], [3.825, 6.174, 18.448], [1.732, 8.398, 17.035], [5.218, 8.348, 24.123], [5.292, 7.24, 20.564], [5.219, 3.098, 24.118], [10.468, 3.055, 26.077], [1.721, 11.073, 24.317], [3.471, 1.687, 24.603], [1.718, 8.35, 24.128], [2.438, 7.694, 20.089], [8.592, 3.483, 22.026], [8.723, 9.6, 25.709], [1.798, 3.633, 22.03], [3.47, 10.749, 26.13], [1.718, 3.1, 24.12], [5.22, 4.348, 25.704], [10.473, 10.747, 26.133], [10.469, 8.305, 26.086], [1.832, 8.412, 21.906], [10.471, 6.938, 24.612], [3.142, 11.32, 20.77], [1.72, 4.351, 25.706], [6.973, 1.685, 24.602], [3.47, 6.939, 24.611], [8.561, 8.487, 21.955], [6.91, 9.646, 21.903], [3.676, 4.508, 22.189], [6.964, 2.068, 22.448], [5.278, 3.155, 21.934], [5.339, 8.55, 22.056], [5.457, 4.94, 17.939], [6.971, 5.497, 26.132], [6.817, 4.541, 22.198], [7.064, 7.127, 22.474], [3.408, 1.942, 22.456], [10.455, 4.195, 22.326], [10.471, 5.496, 26.134], [3.602, 5.916, 20.661], [3.47, 5.497, 26.134], [9.302, 10.075, 20.845], [0.834, 10.121, 17.972], [0.684, 8.594, 15.282], [5.824, 9.206, 16.995], [7.083, 5.949, 18.469], [6.493, 5.62, 14.613], [4.894, 1.106, 14.438], [5.126, 9.243, 18.658], [10.67, 1.04, 18.831], [9.885, 7.628, 15.767], [5.299, 5.3, 15.981], [7.384, 8.36, 17.01], [6.617, 1.482, 18.934], [4.854, 1.783, 20.34], [8.052, 5.396, 15.236], [8.981, 2.199, 20.387], [10.3, 1.018, 20.818], [6.123, 10.862, 16.537], [-0.114, 9.714, 13.986], [10.519, 4.305, 19.059], [6.866, 1.927, 12.585], [6.395, 7.307, 14.446], [5.281, 4.649, 20.143], [10.315, 1.594, 22.506], [6.524, 1.513, 14.381], [4.413, 8.344, 16.358], [6.76, 3.005, 15.138], [2.539, 10.174, 18.783]]}, "run_times": ["melt and quench of 2 cells with the learned potential PET-MAD, 64 runs (172 atoms): 2,298 to 9,386 s each on 4 vCPUs (AMD EPYC, Intel Xeon).", "r²SCAN relaxation, 128 runs (172 atoms): 112 to 1,208 s each on 16 vCPUs (AMD EPYC, Intel Xeon).", "HSE06 single point, 4 runs (172 atoms): 526 to 946 s each on 16 vCPUs (AMD EPYC, Intel Xeon)."]}